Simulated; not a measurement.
{"formula": "CsSmCdSe3", "space_group": "Cmcm", "property": "relaxed structure and ground state", "method": {"name": "B3LYP", "program": "our DFT code", "in_general": "The crystal is relaxed with density functional theory in our DFT code, a plane-wave PAW code, using B3LYP, a hybrid functional that was fitted to molecules, with a fifth of exact exchange, with spin. DFT starts from a learned potential's guess (PET-MAD or PET-OMat) where that lies near the starting structure, and from the starting structure too where the guess goes far. A few collinear magnetic orders are tried wherever a moment survives, and the relaxation keeps the starting symmetry unless such an order lowers it. All this is at 0 K, for perfectly ordered crystals, without zero-point energy, spin–orbit coupling, a Hubbard U or long-range dispersion forces. Here r²SCAN relaxes each crystal first and searches its magnetic orders. B3LYP then relaxes it again on a coarser k-mesh, and its energy is corrected to the usual mesh by the change that r²SCAN shows between the two. In HSE06, where we tested it, that leaves an error of about 2 meV per atom in an insulator, and up to 20 in a metal. Where both functionals give a crystal no moments and a gap of over 0.15 eV, and r²SCAN shows that the coarser mesh displaces its structure, that is corrected in the same way.", "caveats": ["Holding 4f in the core can leave false steps in formation energy against La and Lu, which keep it in the valence. We haven't measured them in B3LYP. A frozen 4f shell overstates the lanthanides' contraction. In our r²SCAN tests against measured cells, insulators' volumes were typically 2% too large with Pr or Nd and 1 to 2% too small with Dy to Tm, against 0.5% too large with Y, La or Lu.", "Our PAW files hold the 4f electrons of Sm in the core, as those of a trivalent ion, so its 4f moments and levels are left out unless a method treats that shell by name."]}, "notes": ["Sm is calculated as trivalent, with its 4f electrons held in the core, so their moment and levels are left out. Its PAW file is pslibrary's, regenerated by Quantum ESPRESSO 7.5's atomic code with an added f projector that was set by agreement with VASP.", "Holding 4f in the core can leave false steps in formation energy against La and Lu, which keep it in the valence. We haven't measured them in B3LYP. A frozen 4f shell overstates the lanthanides' contraction. In our r²SCAN tests against measured cells, insulators' volumes were typically 2% too large with Pr or Nd and 1 to 2% too small with Dy to Tm, against 0.5% too large with Y, La or Lu."], "values": {"volume_Å3_per_atom": 35.39, "density_g_per_cm3": 4.95, "formation_energy_eV_per_atom": -1.603, "band_gap_eV": 3.21, "least_direct_gap_eV": 3.21, "magnetic_order_without_4f_moments": "none"}, "structure": {"cell": {"a": 4.423, "b": 16.631, "c": 11.547}, "sites": [["Cs", "4c", 0, 0.2582, 0.25], ["Sm", "4a", 0, 0, 0], ["Cd", "4c", 0, 0.539, 0.25], ["Se", "4c", 0, 0.942, 0.25], ["Se", "8f", 0, 0.3841, 0.5511]], "relaxed_in": "B3LYP", "starting_structure": "a measured one from the Crystallography Open Database", "before_relaxation": {"space_group": "Cmcm", "cell": {"a": 4.3, "b": 15.779, "c": 11.201}, "sites": [["Cs", "4c", 0, 0.2575, 0.25], ["Sm", "4a", 0, 0, 0], ["Cd", "4c", 0, 0.5407, 0.25], ["Se", "4c", 0, 0.9397, 0.25], ["Se", "8f", 0, 0.3783, 0.5488]]}}, "measured": ["Measured at 153 K: a = 4.300 Å, b = 15.779 Å and c = 11.201 Å (Mitchell et al., Inorganic Chemistry, 2003; COD 4313791). The relaxed volume is 11.8% larger. In the measured cell, the relaxed fractional coordinates put every atom within 0.10 Å of its measured place."], "notes_on_the_results": {"notes": ["Relaxed CsSmCdSe₃: space group Cmcm, 12 atoms in the primitive cell, 35.39 Å³ per atom, 4.95 g/cm³", "Neighbours: Cs has 8 Se (2 at 3.77, 4 at 3.97 and 2 at 4.06 Å). Sm has 6 Se (4 at 2.99 and 2 at 3.04 Å) [SmSe₆ octahedron, angles 85 to 95°]. Cd has 4 Se (2 at 2.63 and 2 at 2.74 Å) [CdSe₄ tetrahedron, angles 107 to 122°]. Se1 has 2 Cd at 2.74 Å (108° apart), 2 Sm at 3.04 Å and 2 Cs at 3.77 Å. Se2 has 1 Cd at 2.63 Å, 2 Sm at 2.99 Å and 3 Cs (2 at 3.97 and 1 at 4.06 Å). The shortest Sm–Cd distance is 3.69 Å.", "Formation energy: −1.603 eV per atom, from bcc Cs (space group Im-3m), rhombohedral Sm (space group R-3m), hcp Cd (space group P6_3/mmc) and trigonal Se (space group P3_121).", "Magnetism: no moments. Sm's 4f moment is left out, since its 4f electrons are held in the core.", "r²SCAN had relaxed the crystal to 32.94 Å³ per atom.", "Band gap (B3LYP): 3.21 eV, direct, at Γ. On this structure r²SCAN's gap is 2.50 eV, and direct."]}, "run_times": {"this_calculation": ["Our DFT code, r²SCAN single point, 4 runs (12 atoms): from 13 s (24 k-points, spin-polarised) to 28 s (120 k-points) on 4 vCPUs, summing to 72 s.", "Our DFT code, r²SCAN relaxation (12 atoms, 24 k-points, 5 steps): 30 s on 4 vCPUs (Intel Xeon).", "Our DFT code, B3LYP relaxation (12 atoms, 20 k-points, 8 steps): 10 min on 16 vCPUs (AMD EPYC).", "Our DFT code, r²SCAN single point with band energies (12 atoms, 24 k-points, bands at 49 k-points): 9 s on 16 vCPUs (AMD EPYC).", "Our DFT code, r²SCAN single point with band energies (12 atoms, 24 k-points, bands at 4 k-points): 16 s on 4 vCPUs (Intel Xeon).", "Our DFT code, B3LYP single point with band energies (12 atoms, 24 k-points, bands at 1 k-point): 1.8 min on 16 vCPUs (Intel Xeon).", "Together these used 3.3 vCPU-hours."]}}